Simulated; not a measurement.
{"formula": "GdRu2P2", "space_group": "I4/mmm", "property": "orbital make-up of the electronic states", "method": {"name": "r²SCAN, with Löwdin's projections of the states", "program": "our DFT code", "known_error": "In our tests on 61 crystals, our DFT code and VASP agreed within 0.05 eV on a centre and 1 point on a share nine times in ten, but another choice of orbitals often changes a share by 10 to 60% of itself, and typically moves a centre by 0.1 eV, or by 0.3 for an early metal's d and 0.7 for a metal's p."}, "notes": ["Our DFT code projects the states on free atoms' orbitals, made orthogonal by Löwdin's method, and our own script averages over energy, so counts and shares are approximate.", "A shell's centre is the mean energy of the middle 80% of its filled states, over all its element's atoms, and its marks are the means around their 10% and 90% points. Its count includes its share of the bonds, so a formally empty shell has one too.", "r²SCAN puts Gd's filled 4f states about 3 eV too high, and its empty ones too low.", "Energies are from the Fermi level, and states are counted down to −12 eV, or −17 for Gd 5d and P 3p. A shell may have gaps between its marks, so its centre is a mean and needn't be a level. Weight in a distant band can pull a mark far out, and the centre too.", "Densities of states are of both spins, and are converged to about 5%, except beside narrow peaks and in dips. Those at the Fermi level are averaged over about 0.1 eV, so beside a steep edge they take in its tail.", "The rest of the states lies in shells that aren't named, such as most elements' outer s, or in no orbital, as between the atoms. Most metals' empty p shells aren't projected on, so their neighbours' counts and shares take in part of that weight.", "The d shell of Gd is wide enough to take in part of the neighbours' states, so its weight in the filled states and at the Fermi level can be too high.", "These states are calculated without spin–orbit coupling, which would split Gd 4f.", "The remaining notes are on the crystal's structure and ground state.", "r²SCAN can choose the wrong magnetic order in a metal."], "values": {"filled_shells": {"Gd 5d": {"electrons_per_atom": 2.2, "centre_eV": -3.41, "lower_mark_eV": null, "upper_mark_eV": -0.5}, "Gd 4f": {"electrons_per_atom": 7.1, "centre_eV": -5.41, "lower_mark_eV": -5.5, "upper_mark_eV": -5.2}, "Ru 4d": {"electrons_per_atom": 7.4, "centre_eV": -3.3, "lower_mark_eV": -6.3, "upper_mark_eV": -1.2}, "P 3p": {"electrons_per_atom": 3.3, "centre_eV": -5.48, "lower_mark_eV": -7.4, "upper_mark_eV": -2.6}}, "states_at_the_fermi_level_per_eV_per_atom": 0.3, "mean_states_per_eV_per_atom_in_ranges_from_the_fermi_level": {"−1.5 to 0 eV": 0.49, "−0.3 to 0 eV": 0.31, "0 to 0.3 eV": 0.35, "0 to 1.5 eV": 0.63}, "shares_at_the_fermi_level_percent": {"Ru 4d": 47, "Gd 5d": 22, "P 3p": 14, "Gd 4f": 3, "the rest": 13}, "states_at_the_fermi_level_per_eV_per_atom_of_its_element": {"Gd 5d": 0.34, "Gd 4f": 0.047, "Ru 4d": 0.35, "P 3p": 0.11}}, "structure": {"cell": {"a": 4.037, "c": 9.676}, "sites": [["Gd", "2a", 0, 0, 0], ["Ru", "4d", 0, 0.5, 0.25], ["P", "4e", 0, 0, 0.3724]], "relaxed_in": "r²SCAN", "starting_structure": "a calculated one from the Materials Project"}, "ground_state": {"method": "r²SCAN", "program": "our DFT code", "energy_above_hull_meV_per_atom": 0, "magnetic_order": "antiferromagnetic"}, "notes_on_the_results": {"notes": ["Part of Gd 5d lies far down, among the s bands, which pull its lower mark down to −9.8 eV, so that isn't given as a value.", "Within 1.5 eV of the Fermi level the density of states, per eV and atom and averaged over about 0.1 eV, is highest (1.47) at the upper end of that range. Within 1.5 eV of the Fermi level it is lowest (0.29) at −0.10 eV."]}, "run_times": {"this_property": ["Our DFT code, r²SCAN single point with density of states (10 atoms, 324 k-points, 1,792-point k-mesh for the density of states, spin-polarised): 20 s on 16 vCPUs (AMD EPYC)."]}}